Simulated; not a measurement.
{"formula": "Zr2Pd2InSb", "space_group": "I-42d", "property": "lattice thermal conductivity", "of": {"temperature_K": 600}, "method": {"name": "the phonons' Boltzmann equation with three-phonon, four-phonon and isotope scattering, and wave-like tunnelling between branches, on forces from r²SCAN", "program": "The DFT code, phono3py 4.13 and FourPhonon 1.3, with our own scripts for the force constants", "known_error": "In our test of r²SCAN near 300 K on 44 crystals that are bonded in three dimensions, it lay typically 13% above single crystals' measured values and 50% above polycrystals', and one in ten was off by a factor of 2."}, "notes": ["The crystal is taken as perfectly ordered, and any mixing of its elements on one kind of site, as in a solid solution, would usually lower the conductivity, and greatly if their masses differ widely.", "The conductivity is a mean over directions, for the perfect lattice as it is at 0 K, whether or not that survives to this temperature.", "The force constants were fitted to the forces in 118 randomly displaced supercells, with Born charges found by perturbation theory with r²SCAN.", "The strongest bonds set the cubic forces' share, which says little of a loosely held atom.", "The carriers' medians are weighted by the heat that each mode carries, and that of the free path needn't be the product of the other two. These medians follow whichever modes still carry the heat, so more scattering can raise them.", "Branches are counted from the lowest at each wavevector.", "The phonons' mesh has 810 wavevectors, and a listed mode's share of the heat is that of all its equivalent wavevectors together. The modes nearest Γ also stand for the longer waves that the mesh misses, so their shares, and those of the lowest frequencies, depend on the mesh.", "Tunnelling between branches is in the conductivity, and is left out of the shares of the heat and of the medians.", "Wavevectors q are in the reciprocal axes of the conventional cell.", "The values leave out spin–orbit coupling.", "The remaining notes are on the crystal's structure and ground state.", "In an intermetallic compound, boride, carbide or silicide of a transition metal, the gap in r²SCAN can be too wide as well as too narrow."], "structure": {"cell": {"a": 6.351, "c": 12.755}, "sites": [["Zr", "8c", 0, 0, 0.2455], ["Pd", "8d", 0.2559, 0.25, 0.125], ["In", "4a", 0, 0, 0], ["Sb", "4b", 0, 0, 0.5]], "relaxed_in": "r²SCAN", "starting_structure": "a calculated one from the Open Quantum Materials Database"}, "values": {"conductivity_W_per_m_K": 5.7, "conductivity_by_axis_W_per_m_K": {"a": 5.8, "b": 5.8, "c": 5.5}, "isotopically_pure_conductivity_W_per_m_K": 5.8, "conductivity_in_100_nm_grains_W_per_m_K": 3.9, "conductivity_by_axis_within_one_100_nm_grain_W_per_m_K": {"a": 3.9, "b": 3.9, "c": 3.7}, "frequency_below_which_heat_is_carried_in_100_nm_grains_cm-1": {"50%": 75, "90%": 155}, "percent_of_heat_by_the_lowest_three_branches_in_100_nm_grains": 60, "lattice_thermal_diffusivity_mm2_per_s": 3.0, "isochoric_heat_capacity_MJ_per_m3_K": 1.91, "heat_carriers": {"median_free_path_nm": 35, "median_speed_km_per_s": 2.5, "median_lifetime_ps": 10, "percent_of_heat_capacity_that_carries_half_the_heat": 1.3}, "frequency_below_which_heat_is_carried_cm-1": {"50%": 58, "90%": 140}, "percent_of_heat_by_frequency_cm-1": {"0 to 20": 10, "20 to 40": 24, "40 to 60": 17, "60 to 80": 16, "80 to 100": 13, "100 to 120": 7, "120 to 140": 4, "140 to 160": 4, "160 to 180": 4, "over 180": 2}, "percent_of_heat_by_branch": {"1": 22, "2": 22, "3": 29, "4": 3, "5": 3, "6": 2, "7 to 36": 21}, "modes_that_carry_the_most_heat": [{"branch": 3, "at": "q = (1/9, 0, 0)", "equivalent_wavevectors": 4, "frequency_cm-1": 28, "speed_km_per_s": 4.8, "lifetime_ps": 62, "percent_of_heat": 4.0}, {"branch": 3, "at": "q = (1/9, 0, 1/5)", "equivalent_wavevectors": 8, "frequency_cm-1": 39, "speed_km_per_s": 4.8, "lifetime_ps": 33, "percent_of_heat": 3.6}, {"branch": 2, "at": "q = (1/9, 0, 0)", "equivalent_wavevectors": 4, "frequency_cm-1": 16, "speed_km_per_s": 2.7, "lifetime_ps": 110, "percent_of_heat": 2.4}, {"branch": 3, "at": "q = (0, 0, 1/5)", "equivalent_wavevectors": 2, "frequency_cm-1": 25, "speed_km_per_s": 4.7, "lifetime_ps": 83, "percent_of_heat": 2.3}, {"branch": 1, "at": "q = (1/9, 0, 0)", "equivalent_wavevectors": 4, "frequency_cm-1": 16, "speed_km_per_s": 2.7, "lifetime_ps": 100, "percent_of_heat": 2.2}, {"branch": 2, "at": "q = (1/9, 0, 1/5)", "equivalent_wavevectors": 8, "frequency_cm-1": 22, "speed_km_per_s": 2.7, "lifetime_ps": 64, "percent_of_heat": 2.2}, {"branch": 1, "at": "q = (1/9, 0, 1/5)", "equivalent_wavevectors": 8, "frequency_cm-1": 19, "speed_km_per_s": 2.4, "lifetime_ps": 80, "percent_of_heat": 2.1}, {"branch": 3, "at": "q = (1/9, 1/9, 1/5)", "equivalent_wavevectors": 8, "frequency_cm-1": 49, "speed_km_per_s": 4.8, "lifetime_ps": 21, "percent_of_heat": 2.0}], "heat_capacity_weighted_anharmonic_linewidth_percent_of_frequency": 1.0, "cubic_forces_at_classical_thermal_displacements_percent_of_harmonic": 20, "four_phonon_percent_of_heat_carrying_phonons_scattering": 9, "tunnelling_percent_of_conductivity": 6}, "ground_state": {"method": "r²SCAN", "program": "dft", "energy_above_hull_meV_per_atom": 0, "magnetic_order": "none"}, "notes_on_the_results": {"notes": ["The conductivity would be 11% higher without four-phonon scattering, and 1% lower in the relaxation-time approximation.", "Our own correction for the longest sound waves, which phono3py's mesh samples poorly, gives 11% of the conductivity.", "The grains' walls are taken to scatter every phonon. The conductivity in grains includes 0.35 W/(m K) of tunnelling, which was calculated again with the walls' scattering added to the modes' widths. The values by axis within one grain include tunnelling.", "Tunnelling isn't calculated again for the mean values without four-phonon scattering and with one isotope of each element, but is held at 0.35 W/(m K).", "By the fitted force constants, the lowest optical mode at Γ is 104 cm⁻¹, moving the atoms mostly perpendicular to c, with 49% of its kinetic energy on In, 31% on Pd and 13% on Sb; and the lowest mode of the waves that double the cell, at the zone-boundary point q = (0, 0, 1), is 66 cm⁻¹, moving the atoms mostly perpendicular to c, with 36% of its kinetic energy on Pd, 23% on Zr, 22% on In and 20% on Sb. A mode can be low because its atoms are heavy, so these shares needn't show which atom is held most loosely.", "A separate calculation of its harmonic spectrum, by frozen waves, found no imaginary mode at its own wavevectors."]}, "run_times": {"this_property": ["Drawing of randomly displaced supercells: 2 s on 4 vCPUs (AMD EPYC).", "r²SCAN single point, 112 runs: from 11 s (36 atoms, 12 k-points) to 43 s (60 atoms, 16 k-points) on 16 vCPUs (AMD EPYC), summing to 40 min.", "r²SCAN single point, 10 runs (36 atoms, 9 k-points): 30 to 38 s each on 4 vCPUs (AMD EPYC), summing to 5.8 min.", "r²SCAN DFPT permittivity and Born charges with their ground state (12 atoms, 147 k-points, 8×8×8 k-mesh for the density and further k-points of its own for the field's response): 1.9 min on 16 vCPUs (AMD EPYC).", "phono3py and FourPhonon, phonon Boltzmann transport with three-phonon scattering and randomly sampled four-phonon processes, after a fit of force constants to given forces (12 atoms, 810 three-phonon q-points): 3.7 min on 16 vCPUs (AMD EPYC).", "Together these used 13 vCPU-hours."]}}